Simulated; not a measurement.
{"formula": "BaGa2Cl8", "space_group": "P2/c", "property": "band gap", "method": {"name": "HSE06, without phonons or spin–orbit coupling, but for the values that name the coupling", "program": "dft"}, "notes": ["Coordinates of k are in the reciprocal axes of the conventional cell."], "values": {"band_gap_eV": 5.91, "gap_type": "direct", "valence_top_at": "Γ", "conduction_bottom_at": "Γ", "least_direct_gap_eV": 5.91, "band_gap_with_spin_orbit_eV": 5.91}, "structure": {"cell": {"a": 7.636, "b": 7.045, "c": 12.456, "beta": 103.67}, "sites": [["Ba", "2e", 0, 0.1388, 0.25], ["Ga", "4g", 0.2163, 0.2843, 0.9497], ["Cl", "4g", 0.0714, 0.213, 0.6043], ["Cl", "4g", 0.2692, 0.4309, 0.3966], ["Cl", "4g", 0.2956, 0.277, 0.1298], ["Cl", "4g", 0.3588, 0.076, 0.8726]], "relaxed_in": "r²SCAN+rVV10", "starting_structure": "a guess, made by putting other elements into another crystal's structure, and relaxing or resizing it with learned potentials"}, "ground_state": {"method": "r²SCAN+rVV10", "program": "dft", "energy_above_hull_meV_per_atom": 0, "band_gap_eV": 4.98, "magnetic_order": "none"}, "notes_on_the_results": {"notes": ["The valence bands are as high at the zone-boundary point k = (0.5, 0, 0), to within 0.01 eV.", "Spin–orbit coupling doesn't change the gap in r²SCAN on this structure, and so is taken not to change HSE06's."], "on_the_method": {"known_error": "In our tests on ten ionic halides to which it gave 4 to 6 eV, HSE06 was 1.1 to 2.6 eV narrower than the measured band gap."}}, "run_times": {"this_property": ["HSE06 single point with band energies (22 atoms, 12 k-points, bands at 6 k-points): 35 s on 32 vCPUs (Intel Xeon).", "r²SCAN single point (22 atoms, 18 k-points): 9 s on 4 vCPUs (AMD EPYC).", "r²SCAN single point (22 atoms, 60 k-points): 8 s on 16 vCPUs (AMD EPYC).", "r²SCAN single point with band energies, 2 runs (22 atoms, 18 k-points): 11 s (bands at 21 k-points) and 33 s (bands at 69 k-points) on 16 vCPUs (Intel Xeon).", "r²SCAN+SOC single point with band energies (22 atoms, 18 k-points, with a search for the band edges over many further k-points): 41 s on 16 vCPUs (Intel Xeon).", "Together these used 44 vCPU-minutes.", "Of these, the runs added for a study of the band edges with spin–orbit coupling (methods run: r²SCAN, r²SCAN+SOC) used 25 vCPU-minutes.", "A calculation may also rest on runs that weren't added for it."]}}